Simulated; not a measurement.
{"formula": "Hg3AsS4Br", "space_group": "P6_3mc", "property": "the gap in a hybrid made for molecules, with unscreened exchange at long range", "method": {"name": "a long-range corrected hybrid, starting from the crystal as relaxed in r²SCAN", "program": "dft", "settings": {"hybrid": "CAM-B3LYP"}, "run_in": "CAM-B3LYP", "as_run": ["The DFT code calculated the crystal as relaxed in r²SCAN, with no atom moved, in CAM-B3LYP, which has 19% exact exchange at short range and 65% at long range, with parameters fitted to molecules."], "in_general": "CAM-B3LYP (Yanai et al., 2004) and LC-ωPBE (Vydrov and Scuseria, 2006) lack a crystal's screening. Spin–orbit coupling and zero-point motion are left out. Allowing for those, in our tests CAM-B3LYP's gaps were 1 to 3 eV too wide in semiconductors and main-group oxides, and LC-ωPBE's 4 to 5, reaching 5 and 7 with partly filled d shells. CAM-B3LYP was within about 1 eV in alkali halides and alkaline-earth fluorides. The DFT code gives the levels and the moments. Our own scripts find the band edges, taking levels between the k-mesh's points from a like hybrid of shorter range."}, "notes": ["The DFT code calculated the crystal as relaxed in r²SCAN, with no atom moved, in CAM-B3LYP, which has 19% exact exchange at short range and 65% at long range, with parameters fitted to molecules."], "structure": {"cell": {"a": 7.505, "c": 9.626}, "sites": [["Hg", "6c", 0.496, 0.504, 0], ["As", "2a", 0, 0, 0.0128], ["S", "2b", "1/3", "2/3", 0.1328], ["S", "6c", 0.1492, 0.8508, 0.3874], ["Br", "2b", "1/3", "2/3", 0.7174]], "relaxed_in": "r²SCAN", "starting_structure": "a measured one from the Crystallography Open Database"}, "values": {"band_gap_by_CAM-B3LYP_in_eV": 5.03}, "notes_on_the_results": {"notes": ["Band gap (CAM-B3LYP): 5.03 eV, indirect, from a point near k = (0.28, 0.17, 0) to a point near k = (0, 0, 0.13). The least direct gap is 5.27 eV, at Γ. r²SCAN's own gap is 1.80 eV, and its least direct gap is 2.01 eV. Here k is in the reciprocal axes of the conventional cell."]}, "run_times": {"this_calculation": ["CAM-B3LYP single point (18 atoms, 3×3×3 k-mesh): 75 s on 16 vCPUs (AMD EPYC).", "The DFT code, double-range-separated hybrid single point with band energies (18 atoms, 3×3×3 k-mesh, bands at 5 k-points): 2.9 min on 16 vCPUs (AMD EPYC).", "Together these used 66 vCPU-minutes."]}}